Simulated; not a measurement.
{"formula": "TeO2", "space_group": "Pbca", "property": "pair of antisites", "of": {"defect": "O and Te on each other's sites", "ends_as": "another defect, in which an exchanged atom lies far from the site that it was given", "charge": 0}, "method": {"name": "r²SCAN+rVV10 supercell, relaxed in a fixed cell", "program": "dft", "known_error": "It wasn't checked against measurement; in seven tests a larger cell changed it by up to 0.34 eV, and may change it by more where the two atoms aren't neighbours or leave their sites."}, "notes": ["Two nearby atoms of unlike elements, from among O and Te, were exchanged in a supercell of 96 atoms that repeats every 11.2 Å, and all atoms were relaxed in the fixed cell.", "Only the neutral defect was calculated, though in a crystal with a gap a charged one may cost less.", "An element's sites are numbered in the order in which the structure lists them.", "The values leave out spin–orbit coupling.", "The remaining notes are on the crystal's structure and ground state.", "A real form can lie above another if it is made at high pressure or temperature. DFT can also misrank two forms, as r²SCAN puts rutile above anatase, and hcp Co above bcc.", "The gap in r²SCAN+rVV10 is typically 20 to 30% too narrow, by our tests."], "caution": "Some of these results are doubtful; see the notes after them.", "values": {"energy_to_exchange_two_nearby_atoms_eV": 8.89}, "structure": {"cell": {"a": 5.359, "b": 5.61, "c": 12.159}, "sites": [["Te", "8c", 0.0205, 0.123, 0.1177], ["O", "8c", 0.139, 0.1697, 0.9715], ["O", "8c", 0.2137, 0.0808, 0.6666]], "relaxed_in": "r²SCAN+rVV10", "starting_structure": "a measured one from the Crystallography Open Database"}, "ground_state": {"method": "r²SCAN+rVV10", "program": "dft", "energy_above_hull_meV_per_atom": 7, "magnetic_order": "none"}, "notes_on_the_results": {"notes": ["The cheapest pair that stays exchanged is O2–Te (3.51 Å), whose exchange takes 8.89 eV.", "The exchanged Te ends 1.9 Å from the site that it was given, so the energy is that of what the swap turns into, and not of a plain pair of antisites. The distances that shorten by 0.4 Å or more, to under 3.6 Å, are 1 O–Te from 3.36 to 1.98 Å, 1 O–Te from 2.59 to 2.12 Å, 2 O–O from 1.91 to 1.43 Å, 1 O–Te from 3.51 to 2.55 Å, 1 Te–Te from 5.00 to 3.58 Å, 1 O–Te from 3.51 to 2.95 Å and 16 more, which may include new bonds. Besides, 2 O and 1 Te move by 0.8 to 1.9 Å.", "The crystal's gap in r²SCAN+rVV10 is 2.56 eV, and the swap leaves 4.0 electrons in it, about 0.5 eV above the valence band, and 2.0 empty states in it, about 2.1 eV above the valence band.", "A learned potential (PET-OMat) finds that O2–Te (3.51 Å) goes back, so DFT started that pair from the undistorted crystal. Also relaxed: O2–Te (3.12 Å), 0.64 eV higher. O1–Te (1.91 Å), O1–Te (2.15 Å), O2–Te (1.92 Å), O2–Te (2.05 Å) and O1–Te (2.59 Å) don't count, since on relaxing one of the two atoms goes back to its own site. The relaxation kept any symmetry that the pair has, which may be all that stops its atoms from going back.", "The remaining notes are on the crystal's structure and ground state.", "The crystal lies 7 meV per atom above another structure of this formula, a measured one (COD 1530871) in space group P4_32_12, whose strongest bonds, judged by their lengths, form a three-dimensional network."]}, "run_times": {"this_property": ["The learned potential PET-OMat, relaxations of a supercell with an antisite pair, 2 runs (96 atoms): 88 s (3 defect positions) and 2.5 min (4 defect positions) on 16 vCPUs.", "r²SCAN+rVV10 relaxation in a fixed cell, 12 runs (96 atoms, 6 k-points): from 63 s (7 steps) to 6.5 min (spin-polarised, 25 steps) on 16 vCPUs (AMD EPYC), summing to 36 min.", "r²SCAN+rVV10 single point, 20 runs: from 12 s (24 atoms, 108 k-points) to 1.9 min (96 atoms, 3×3×3 k-mesh) on 16 vCPUs, summing to 21 min.", "r²SCAN+rVV10 single point (24 atoms, 24 k-points): 23 s on 4 vCPUs (AMD EPYC).", "Together these used 16 vCPU-hours.", "Its runs, timed or not, include those on the perfect crystal."]}}